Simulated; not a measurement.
{"formula": "MnSe", "space_group": "Fm-3m", "property": "band gap", "method": {"name": "HSE06, without phonons or spin–orbit coupling", "program": "dft", "known_error": "In our tests on eight chalcogenides of divalent manganese, HSE06 missed the measured gap by 0.3 eV on average, and was about 1 eV too narrow in the one oxide."}, "notes": ["Whether the gap is direct is judged in the zone of the magnetic cell, which is twice as large as the crystal's primitive cell and folds its bands.", "The remaining notes are on the crystal's structure and ground state.", "A real form can lie above another if it is made at high pressure or temperature. DFT can also misrank two forms, as r²SCAN puts rutile above anatase, and hcp Co above bcc.", "The competing phase MnSe in space group F-43m has its ions in tetrahedra, and isn't the usual form, which is rock salt.", "r²SCAN can choose the wrong magnetic order, or give one to a crystal that really has none."], "values": {"band_gap_eV": 2.31, "gap_type": "indirect", "least_direct_gap_eV": 3.07}, "measured": ["The measured optical gap is 2.5 eV, at an unstated temperature, by optical measurements, on a film, taken here to be of the form with space group Fm-3m (Siol et al., Science Advances, 2018).", "A measured optical gap includes the effect of vibrations, which usually narrow it, by as much as 1 eV in the widest gaps. The exciton's binding lowers it too, and only some calculations include that. It can lie above a calculated one where the gap is indirect or forbidden, or where it is read from a Tauc plot, which depends on the kind of transition that is assumed.", "Measured: band gap 2.5 eV (NaCl type).", "Measured on MnSe (F-43m): band gap 3.4 eV (film)."], "structure": {"cell": {"a": 5.423}, "sites": [["Mn", "4a", 0, 0, 0], ["Se", "4b", 0.5, 0.5, 0.5]], "relaxed_in": "r²SCAN", "starting_structure": "a measured one from the Crystallography Open Database"}, "ground_state": {"method": "r²SCAN", "program": "dft", "energy_above_hull_meV_per_atom": 40, "band_gap_eV": 1.51, "magnetic_order": "antiferromagnetic"}, "notes_on_the_results": {"notes": ["The remaining notes are on the crystal's structure and ground state.", "The crystal lies 40 meV per atom above another structure of this formula, a measured one (COD 1010117) in space group F-43m."]}, "run_times": {"this_property": ["HSE06 single point with band energies (4 atoms, 108 k-points, bands at 4 k-points, spin-polarised): 13 s on 16 vCPUs (AMD EPYC)."]}}